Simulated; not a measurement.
{"material": "amorphous Ga₀.₉Hf₀.₁O₁.₅₅ on 4H-SiC", "family": "amorphous insulators on GaN and silicon carbide", "design": {"channel": "4H-SiC", "host": "Ga", "guest": "Hf", "share": 0.1, "nitrogen": 0}, "what": "one cell of amorphous Ga₀.₉Hf₀.₁O₁.₅₅", "formula": "Ga42Hf5O73", "method": "Quenched from the melt with the learned potential PET-MAD, which also gave the vibrations, and relaxed with its cell in r²SCAN (our DFT code). The gap with vibrations is from one snapshot, so its difference from the gap at rest is noisy. A gap is at Γ. It passes over one filled level for every 20 anions, and up to as many empty ones that are spread over fewer than ten atoms. The optical permittivity is from r²SCAN in VASP.", "check_against_measurements": {"summary": "Barriers for holes were compared with 18 photoemission values from three groups, mostly of simple oxides on GaN. A change of insulator within one group's values was 0.63 eV off, against 1.03 eV for predicting no change, but among the metal oxides alone it was hardly better than predicting no change. Barriers for electrons failed the same check (1.6 eV off, no better than no change), and oxynitrides, the interface's own dipole and the other properties are unchecked.", "properties": {"barrier for holes": {"bar": "missed, with an error in a change of 0.63 eV, where 0.5 was allowed and predicting no change gives 1.03", "least_change_taken_as_resolved": "0.65 eV"}}, "failed": {"barrier for electrons": "an error in a change of 1.63 eV, against a bar of 0.50 and 1.60 for predicting no change"}}, "known_limit": "Against 12 measured cases on GaN and SiC, ten of this method's conduction edges were within about 0.8 eV, as often high as low. MgO's was about 3 eV too low, and that of an oxide of Al and Ti 1.5 eV too high. So a change in the barrier for electrons between insulators was no better than predicting none.", "caveats": ["By our own rule, a cell is partly crystallised if its cations' strongest Bragg peak is over half a perfect crystal's. Glassy ones have 0.15 to 0.4 of it, and some lie between.", "The hybrid's gaps of these glasses can miss those of real films by about 2 eV either way. Silica's is 9.9 eV against a measured 8.9 (Afanas'ev and Stesmans, 2000), and MgO's barriers on GaN are 2.3 eV for holes and 0.1 for electrons, against a measured 1.2 and 2.8 (Supardan and colleagues, 2019)."], "quench_ps": 15.0, "partly_crystallised": false, "density_g_cm3": 5.642, "optical_permittivity_zz": 3.532, "gap_ev": {"r2scan": 2.846, "hse06": 3.984, "dielectric_dependent_pbe0": 5.059, "dielectric_dependent_pbe0_with_vibrations": 4.903}, "cations": {"Ga": {"anions_around": 4.595, "median_bond_angstrom": 1.888}, "Hf": {"anions_around": 6.2, "median_bond_angstrom": 2.131}}, "largest_force_left_ev_angstrom": 0.276, "structure_from_learned_potential": {"lattice_angstrom": [[11.332, 0.0, 0.0], [0.0, 11.332, 0.0], [0.0, 0.0, 11.332]], "sites_fractional": [["O", 0.8927, 0.8159, 0.0374], ["O", 0.7537, 0.0819, 0.8801], ["O", 0.703, 0.9831, 0.2557], ["O", 0.8227, 0.4065, 0.1449], ["Ga", 0.5428, 0.2563, 0.3091], ["O", 0.4325, 0.8408, 0.1023], ["Ga", 0.6888, 0.8959, 0.6269], ["O", 0.7609, 0.4697, 0.8438], ["Ga", 0.4343, 0.0143, 0.6487], ["O", 0.1541, 0.1752, 0.3236], ["O", 0.7233, 0.2642, 0.685], ["O", 0.3808, 0.2527, 0.3001], ["Ga", 0.3593, 0.9835, 0.0541], ["O", 0.9052, 0.6999, 0.5016], ["Ga", 0.5002, 0.7347, 0.5279], ["O", 0.8999, 0.7524, 0.2849], ["Ga", 0.9823, 0.4168, 0.1089], ["Ga", 0.8769, 0.0096, 0.7988], ["Ga", 0.2527, 0.1675, 0.6425], ["Ga", 0.6461, 0.1492, 0.7792], ["Ga", 0.8961, 0.8564, 0.4114], ["O", 0.8498, 0.0832, 0.0959], ["Ga", 0.8965, 0.5252, 0.7528], ["Ga", 0.7802, 0.1293, 0.2339], ["O", 0.1146, 0.826, 0.7358], ["Ga", 0.6165, 0.9698, 0.3983], ["Ga", 0.7597, 0.6197, 0.5152], ["O", 0.0899, 0.969, 0.1407], ["Ga", 0.9532, 0.9612, 0.0655], ["O", 0.1857, 0.2705, 0.756], ["O", 0.3039, 0.0845, 0.1671], ["Ga", 0.3922, 0.7665, 0.2524], ["O", 0.4242, 0.2886, 0.057], ["O", 0.6772, 0.7248, 0.646], ["O", 0.4131, 0.6689, 0.6487], ["O", 0.3568, 0.0978, 0.5251], ["Ga", 0.1141, 0.8707, 0.8889], ["Ga", 0.2664, 0.6112, 0.4665], ["O", 0.2279, 0.9484, 0.3718], ["O", 0.786, 0.8794, 0.7599], ["O", 0.5837, 0.4965, 0.0561], ["O", 0.1081, 0.7277, 0.9707], ["Ga", 0.7749, 0.3976, 0.2979], ["Ga", 0.569, 0.2075, 0.0321], ["O", 0.3769, 0.7261, 0.4122], ["O", 0.9813, 0.3819, 0.7089], ["O", 0.9812, 0.2254, 0.5217], ["O", 0.2872, 0.4527, 0.1494], ["O", 0.0123, 0.4833, 0.946], ["O", 0.1468, 0.6082, 0.3562], ["O", 0.7571, 0.918, 0.4777], ["Ga", 0.9872, 0.0594, 0.5286], ["Hf", 0.4567, 0.5983, 0.8142], ["O", 0.7874, 0.5005, 0.6214], ["O", 0.3827, 0.2884, 0.6608], ["O", 0.9763, 0.2702, 0.0265], ["O", 0.547, 0.12, 0.3995], ["O", 0.852, 0.2511, 0.3219], ["O", 0.9375, 0.2012, 0.8236], ["Hf", 0.3649, 0.0746, 0.3504], ["Ga", 0.0262, 0.7414, 0.6176], ["Ga", 0.4175, 0.4567, 0.0425], ["Hf", 0.3526, 0.2615, 0.8507], ["O", 0.8107, 0.6085, 0.0476], ["Ga", 0.5288, 0.5417, 0.3512], ["O", 0.6405, 0.2122, 0.1881], ["Ga", 0.3944, 0.4289, 0.5916], ["O", 0.2364, 0.4912, 0.5857], ["O", 0.3438, 0.0949, 0.7672], ["O", 0.2567, 0.7138, 0.1669], ["O", 0.2127, 0.2669, 0.9817], ["O", 0.5993, 0.6866, 0.8864], ["O", 0.9987, 0.9825, 0.9041], ["O", 0.4115, 0.6245, 0.003], ["Hf", 0.0642, 0.3176, 0.8777], ["O", 0.526, 0.2119, 0.8649], ["Ga", 0.8096, 0.7375, 0.1508], ["Ga", 0.2688, 0.7573, 0.6972], ["Ga", 0.076, 0.4566, 0.5883], ["Ga", 0.279, 0.7346, 0.0024], ["O", 0.8732, 0.0694, 0.647], ["O", 0.8853, 0.673, 0.8269], ["O", 0.9547, 0.0158, 0.3638], ["Ga", 0.1841, 0.5721, 0.2016], ["Ga", 0.6767, 0.4182, 0.711], ["O", 0.0293, 0.5891, 0.6722], ["Ga", 0.84, 0.1961, 0.9705], ["O", 0.5921, 0.0254, 0.6896], ["Ga", 0.9735, 0.5935, 0.3462], ["O", 0.1398, 0.0602, 0.5915], ["O", 0.0204, 0.5699, 0.1724], ["O", 0.0178, 0.8857, 0.5277], ["Ga", 0.0221, 0.2851, 0.3662], ["Ga", 0.735, 0.4547, 0.01], ["O", 0.5302, 0.4797, 0.6863], ["Ga", 0.9614, 0.6532, 0.9786], ["O", 0.3051, 0.6914, 0.837], ["O", 0.3276, 0.8928, 0.6302], ["Hf", 0.2484, 0.2675, 0.1656], ["O", 0.6123, 0.6439, 0.4469], ["O", 0.5412, 0.8921, 0.5294], ["O", 0.3885, 0.4403, 0.8735], ["O", 0.655, 0.7844, 0.1272], ["Ga", 0.7349, 0.7292, 0.8054], ["O", 0.5206, 0.0436, 0.0466], ["O", 0.2653, 0.9, 0.9516], ["O", 0.4755, 0.9274, 0.2987], ["Ga", 0.1953, 0.9138, 0.5297], ["O", 0.4943, 0.6348, 0.225], ["Ga", 0.5783, 0.9294, 0.1523], ["Ga", 0.103, 0.0215, 0.2866], ["O", 0.8158, 0.5384, 0.3645], ["O", 0.4024, 0.493, 0.4415], ["O", 0.186, 0.7339, 0.5521], ["Ga", 0.5609, 0.6631, 0.0674], ["O", 0.0892, 0.3489, 0.217], ["O", 0.7072, 0.2888, 0.98], ["O", 0.614, 0.3993, 0.3413], ["O", 0.0184, 0.4379, 0.4375], ["Ga", 0.8912, 0.2403, 0.6645]]}, "structure_after_r2scan": {"lattice_angstrom": [[10.859, 0.434, -0.204], [0.434, 11.394, -0.265], [-0.204, -0.265, 11.894]], "sites_fractional": [["O", 0.8947, 0.8049, 0.0482], ["O", 0.7921, 0.1007, 0.8689], ["O", 0.7037, 0.9719, 0.2657], ["O", 0.8285, 0.4077, 0.1413], ["Ga", 0.5457, 0.2622, 0.2962], ["O", 0.3974, 0.847, 0.1352], ["Ga", 0.7012, 0.9214, 0.6328], ["O", 0.7595, 0.466, 0.8549], ["Ga", 0.4221, 0.0433, 0.6278], ["O", 0.1411, 0.1496, 0.3442], ["O", 0.7233, 0.265, 0.7049], ["O", 0.3742, 0.2663, 0.2869], ["Ga", 0.3392, 0.9873, 0.0588], ["O", 0.9204, 0.6805, 0.4927], ["Ga", 0.5356, 0.7451, 0.5353], ["O", 0.8636, 0.7382, 0.2859], ["Ga", 0.9905, 0.4198, 0.0999], ["Ga", 0.89, 0.9662, 0.8051], ["Ga", 0.1981, 0.1776, 0.6169], ["Ga", 0.6531, 0.1496, 0.7854], ["Ga", 0.8741, 0.8739, 0.371], ["O", 0.8616, 0.0723, 0.0952], ["Ga", 0.8949, 0.5247, 0.7573], ["Ga", 0.8033, 0.1046, 0.2392], ["O", 0.0313, 0.8379, 0.7249], ["Ga", 0.6113, 0.9902, 0.4049], ["Ga", 0.7833, 0.5984, 0.5147], ["O", 0.113, 0.9359, 0.137], ["Ga", 0.9699, 0.9413, 0.0567], ["O", 0.2018, 0.3433, 0.7452], ["O", 0.2849, 0.0996, 0.1646], ["Ga", 0.3614, 0.7962, 0.2894], ["O", 0.4486, 0.309, 0.0767], ["O", 0.7004, 0.7478, 0.6295], ["O", 0.4499, 0.705, 0.6574], ["O", 0.3316, 0.1258, 0.5129], ["Ga", 0.1303, 0.8287, 0.8592], ["Ga", 0.2776, 0.6082, 0.4709], ["O", 0.2372, 0.9302, 0.3554], ["O", 0.7423, 0.8911, 0.7948], ["O", 0.579, 0.5213, 0.0647], ["O", 0.1123, 0.7163, 0.9681], ["Ga", 0.7919, 0.3868, 0.2861], ["Ga", 0.5706, 0.1959, 0.0392], ["O", 0.3836, 0.7276, 0.4332], ["O", 0.9651, 0.3758, 0.7315], ["O", 0.9003, 0.1893, 0.5285], ["O", 0.2928, 0.469, 0.1338], ["O", 0.0225, 0.4809, 0.9554], ["O", 0.1493, 0.5759, 0.3691], ["O", 0.7672, 0.9484, 0.477], ["Ga", 0.9383, 0.0259, 0.5448], ["Hf", 0.4375, 0.619, 0.8158], ["O", 0.7781, 0.5047, 0.6349], ["O", 0.4432, 0.2974, 0.6652], ["O", 0.9737, 0.2684, 0.9983], ["O", 0.5389, 0.1432, 0.3986], ["O", 0.875, 0.2424, 0.3144], ["O", 0.0209, 0.1679, 0.7724], ["Hf", 0.346, 0.1047, 0.3473], ["Ga", 0.0268, 0.7228, 0.6117], ["Ga", 0.4216, 0.4684, 0.0336], ["Hf", 0.3712, 0.2778, 0.8155], ["O", 0.8131, 0.603, 0.0425], ["Ga", 0.5317, 0.5484, 0.3509], ["O", 0.6532, 0.1927, 0.1911], ["Ga", 0.423, 0.4303, 0.5898], ["O", 0.2682, 0.5135, 0.5992], ["O", 0.3118, 0.1269, 0.7312], ["O", 0.2332, 0.719, 0.2019], ["O", 0.2412, 0.2632, 0.9527], ["O", 0.5865, 0.6896, 0.865], ["O", 0.0135, 0.9547, 0.911], ["O", 0.3866, 0.6509, 0.9981], ["Hf", 0.0733, 0.305, 0.8698], ["O", 0.5227, 0.1834, 0.8795], ["Ga", 0.7986, 0.732, 0.1392], ["Ga", 0.2996, 0.7829, 0.6653], ["Ga", 0.1271, 0.4378, 0.6357], ["Ga", 0.2541, 0.7603, 0.0533], ["O", 0.8435, 0.0225, 0.6662], ["O", 0.8766, 0.6702, 0.8294], ["O", 0.9358, 0.0069, 0.31], ["Ga", 0.1859, 0.5687, 0.2139], ["Ga", 0.6753, 0.4231, 0.7257], ["O", 0.0324, 0.5732, 0.6722], ["Ga", 0.837, 0.1907, 0.9922], ["O", 0.5835, 0.0495, 0.6801], ["Ga", 0.97, 0.6044, 0.3411], ["O", 0.1058, 0.0565, 0.5622], ["O", 0.0171, 0.5691, 0.1856], ["O", 0.006, 0.8822, 0.4797], ["Ga", 0.0122, 0.2313, 0.4216], ["Ga", 0.7298, 0.4594, 0.0103], ["O", 0.529, 0.5027, 0.6958], ["Ga", 0.9596, 0.6479, 0.9735], ["O", 0.2692, 0.724, 0.7974], ["O", 0.3126, 0.923, 0.6091], ["Hf", 0.271, 0.2799, 0.131], ["O", 0.6318, 0.6358, 0.4453], ["O", 0.5473, 0.9071, 0.5242], ["O", 0.4054, 0.4512, 0.8764], ["O", 0.6363, 0.788, 0.1225], ["Ga", 0.7175, 0.7363, 0.7934], ["O", 0.5069, 0.0387, 0.0625], ["O", 0.2637, 0.8922, 0.9549], ["O", 0.4684, 0.948, 0.309], ["Ga", 0.1794, 0.914, 0.5008], ["O", 0.4799, 0.6539, 0.2446], ["Ga", 0.5651, 0.9345, 0.1718], ["Ga", 0.1022, 0.0099, 0.2708], ["O", 0.8588, 0.4974, 0.3842], ["O", 0.4204, 0.4898, 0.4445], ["O", 0.1839, 0.7419, 0.5518], ["Ga", 0.5216, 0.6792, 0.0972], ["O", 0.1115, 0.3404, 0.1826], ["O", 0.6962, 0.2898, 0.9923], ["O", 0.6223, 0.4031, 0.318], ["O", 0.1156, 0.3062, 0.5334], ["Ga", 0.8936, 0.2334, 0.6825]]}, "run_times": ["r²SCAN and HSE06 on the channel's crystal in our DFT code (8 atoms): 8 s on 16 vCPUs (Intel Xeon).", "melt, quench and vibrations of the glass with PET-MAD, 6 runs (120 atoms): 2,593 to 2,874 s each on 4 vCPUs (AMD EPYC).", "r²SCAN relaxation of the glass in our DFT code, 6 runs (120 atoms): 208 to 909 s each on 16 vCPUs (AMD EPYC, Intel Xeon).", "levels of the glass in our DFT code, once with HSE06 and twice with dielectric-dependent PBE0, 6 runs (120 atoms): 415 to 1,217 s each on 16 vCPUs (AMD EPYC, Intel Xeon).", "melt and quench of the insulator on the channel with PET-MAD, 10 runs (292 atoms): 1,308 to 3,295 s each on 16 vCPUs (AMD EPYC).", "r²SCAN relaxation of the stack in our DFT code, 10 runs (388 atoms): 197 to 800 s each on 16 vCPUs (AMD EPYC, Intel Xeon)."]}